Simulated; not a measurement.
{"molecule": "ScH2(NH2)", "what": "The cross section and rate for the ionisation of amidodihydridoscandium by electrons, with its polarisability, in the gas", "formula": "H4NSc", "ligands": {"NH2": "amido"}, "about": "Each species is calculated as one molecule in vacuum, in its lowest form found. Molecules are chosen to fill series, and some have never been made.", "series": ["The ions of MH2(NH2), in the gas", "The ions of Sc(NH2)X2, in the gas", "The ions of ScH2X, in the gas", "The ions of ScH₃₋ₙ(NH2)ₙ, in the gas"], "method": {"structure": "The lowest form found of the neutral, a singlet, from starts that the learned potential OrbMol-v2 proposed. It was relaxed in ωB97X-D3(BJ), in PySCF.", "cross_section": "The binary-encounter-Bethe (BEB) model of Kim and Rudd (Phys. Rev. A 50, 3954), a formula with no fitted constant, on the binding and kinetic energies of Hartree–Fock orbitals from PySCF 2.15.1. Those are in def2-TZVP. The level with the largest share (99%) of the orbital that ωB97X-D3(BJ)'s ion lacks is moved to ωB97M-V's vertical ionisation energy, as is any that lies above that, and the others keep Hartree–Fock's energies, which are often too deep. The rates depend strongly on those levels, so they're rougher than the peak. It's the total over all the ions that a collision gives, but leaves out excitation followed by autoionisation. Orbitals of like energies are listed together. Atoms beyond Ne have that basis uncontracted, and SBKJC core potentials, after Huo and Kim (Chem. Phys. Lett. 319, 576). Ionisation from those cores is left out.", "on_G₀W₀'s_levels": "The same sum, on ωB97X-D3(BJ)'s orbitals in that basis, with their binding energies from PySCF's G₀W₀ (density-fitted, by analytic continuation), and with no level moved. Each estimates a band of the photoelectron spectrum, without spin–orbit coupling, though beyond about 20 eV a real band often breaks up into satellites. Levels that DFT puts deeper than 40 eV only keep DFT's energies, and are marked so. A level's make-up is Löwdin's, in the free atoms' orbitals.", "dipole_and_polarisability": "ωB97M-V without its VV10 term, in PySCF, with all electrons in x2c-TZVPPall and diffuse functions. The polarisability is the electronic part alone, from the dipole in small static fields."}, "checks_against_measurements": ["On 1 measured peak cross section of a transition metal's compound, BEB on Hartree–Fock's levels is off by 0.30 Å² (2.0%), but that is too few to judge. BEB on G₀W₀'s levels is off by 9.7%.", "The rates, and the cross sections away from the peak, aren't checked.", "On 23 measured first photoelectron bands of transition metals' compounds (mostly closed shells), G₀W₀ is off by a mean of 0.25 eV (2.6%) and at most 0.7 eV, which passes the limit of 5% that was set beforehand. Their deeper levels aren't checked.", "On 16 measured polarisabilities (of hydrides, halides, three metallocenes and OsO4), ωB97M-V is off by a mean of 0.31 Å³ (3.6%), which passes the limit of 6% that was set beforehand, as do its trends. It had no case like this one, so this counts as unchecked."], "vertical_ionisation_energy_eV": {"ωB97M-V": 9.61, "PBE0-D3(BJ)": 9.28, "r²SCAN-D4": 9.09, "B2GP-PLYP-D3(BJ)": 9.47, "CCSD(T)": 9.64}, "Hartree–Fock_orbitals_[binding_eV,kinetic_eV,electrons]": [[10.3, 18.9, 2, "moved to the ionisation energy"], [10.8, 38.0, 2], [11.1, 16.5, 2], [14.4, 43.7, 2], [17.1, 34.7, 2], [29.7, 50.4, 2], [44.6, 57.1, 6], [72.4, 32.6, 2], [422.3, 601.9, 2]], "BEB_cross_section_Å²": {"10 eV": 0.0748, "12 eV": 0.715, "15 eV": 1.98, "20 eV": 3.82, "30 eV": 5.94, "50 eV": 7.32, "70 eV": 7.5, "100 eV": 7.15, "200 eV": 5.57, "500 eV": 3.25, "1000 eV": 1.97}, "its_peak": {"eV": 66, "Å²": 7.5}, "BEB_rate_coefficient_for_Maxwellian_electrons_m³_per_s": {"kT = 2 eV": {"value": 3.4e-16, "with_the_methods'_highest_and_lowest_ionisation_energies": [3.3e-16, 4.2e-16]}, "kT = 3 eV": {"value": 2.5e-15, "with_the_methods'_highest_and_lowest_ionisation_energies": [2.5e-15, 2.9e-15]}, "kT = 5 eV": {"value": 1.4e-14, "with_the_methods'_highest_and_lowest_ionisation_energies": [1.4e-14, 1.6e-14]}, "kT = 10 eV": {"value": 6.3e-14, "with_the_methods'_highest_and_lowest_ionisation_energies": [6.3e-14, 6.7e-14]}}, "on_G₀W₀'s_levels": {"G₀W₀_levels_[binding_eV,kinetic_eV,electrons,make-up]": [[9.6, 22.4, 2, "75% H 1s"], [10.1, 40.3, 2, "86% N 2p"], [10.4, 19.1, 2, "60% H 1s, 21% Sc 4s"], [13.1, 45.8, 2, "71% N 2p"], [16.3, 35.6, 2, "64% N 2p, 32% H 1s"], [25.9, 51.2, 2, "61% N 2s, 29% H 1s"], [39.3, 56.5, 6, "99% Sc 3p"], [62.0, 32.3, 2, "98% Sc 3s", "DFT's"], [391.3, 601.4, 2, "100% N 1s", "DFT's"]], "BEB_cross_section_Å²": {"10 eV": 0.0634, "12 eV": 0.899, "15 eV": 2.26, "20 eV": 4.18, "30 eV": 6.38, "50 eV": 7.87, "70 eV": 8.08, "100 eV": 7.72, "200 eV": 6.03, "500 eV": 3.52, "1000 eV": 2.13}, "its_peak": {"eV": 67, "Å²": 8.08}, "BEB_rate_coefficient_for_Maxwellian_electrons_m³_per_s": {"kT = 2 eV": 4e-16, "kT = 3 eV": 2.8e-15, "kT = 5 eV": 1.6e-14, "kT = 10 eV": 6.9e-14}, "agreement": "Its first level, at 9.63 eV, is within 1% of ωB97M-V's vertical ionisation energy. Its peak is 8% above that on Hartree–Fock's levels, and its rate at kT = 3 eV is 14% above theirs."}, "in_ωB97M-V": {"dipole_moment_D": 2.11, "mean_polarisability_Å³": 7.96}, "atoms_in_ωB97X-D3(BJ)_Å": "Sc 0.000 0.000 0.000; H -1.095 1.435 -0.358; H -0.290 -1.128 1.425; N 1.531 -0.339 -1.177; H 2.214 -1.080 -1.068; H 1.778 0.193 -2.005", "run_times": ["ωB97X-D3(BJ) relaxations of a neutral species, with its vibrations, and its single points in four functionals and with spin–orbit coupling, and its ions at that structure, its Hartree–Fock orbitals and its dipole in small fields, in PySCF (6 atoms): 174 s on 4 vCPUs (AMD EPYC).", "ωB97X-D3(BJ) single points of a neutral and its cation, with the neutral's Hartree–Fock orbitals and G0W0 levels, in PySCF (6 atoms): 20 s on 4 vCPUs (AMD EPYC)."]}